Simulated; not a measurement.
{"formula": "TiRhPdZn", "space_group": "F-43m", "property": "relaxed structure and formation energy", "method": {"name": "r²SCAN", "program": "dft", "known_error": "On alloys and other crystals with few anions or none in our tests, it missed measured formation enthalpies by 0.05 eV per atom and volumes by 1.5% on average. Its competing phases and elements may have used any of our builds. Put on one zero, their energies agreed within 0.13 meV per atom in nine of ten, but about one magnetic run in fifty ended in another state."}, "notes": ["A learned potential took the relaxation's first steps, and DFT finished it. No distortion of lower symmetry was looked for, except any that an order of spins or orbitals brings, so the crystal may be unstable against one.", "The hull is built from a list of measured and predicted phases of these elements, in the same method. Most of those were relaxed by a learned potential and then loosely by DFT, which in a few left the potential's cell as it was.", "In our tests the cohesive energies of 22 transition metals missed by 0.4 eV per atom on average, and a compound carries its elements' errors in proportion.", "The states at the Fermi level are averaged over about 0.1 eV.", "Our list of phases has no other structure of this formula, so none was compared."], "structure": {"cell": {"a": 6.11}, "sites": [["Ti", "4a", 0, 0, 0], ["Rh", "4c", 0.25, 0.25, 0.25], ["Pd", "4d", 0.75, 0.75, 0.75], ["Zn", "4b", 0.5, 0.5, 0.5]], "relaxed_in": "r²SCAN", "before_relaxation": {"source": "a calculated one from the Alexandria database", "space_group": "F-43m", "cell": {"a": 6.164}, "sites": [["Ti", "4a", 0, 0, 0], ["Rh", "4c", 0.25, 0.25, 0.25], ["Pd", "4d", 0.75, 0.75, 0.75], ["Zn", "4b", 0.5, 0.5, 0.5]]}}, "values": {"formation_energy_eV_per_atom": -0.69, "energy_above_hull_meV_per_atom": 55, "cohesive_energy_eV_per_atom": 4.61, "band_gap_eV": 0.0, "states_at_fermi_level_per_eV_per_atom": 0.78, "unenhanced_sommerfeld_coefficient_mJ_per_K2_per_mol_of_atoms": 1.83, "density_g_per_cm3": 9.39, "volume_Å3_per_atom": 14.26, "magnetic_order": "none", "dimensions_of_bonding": 3, "is_polar": false, "nearest_neighbours_Å": {"Rh–Zn": 2.65, "Ti–Pd": 2.65, "Ti–Rh": 2.65}, "neighbours": {"Ti": "4 Rh at 2.65 Å, 4 Pd at 2.65 Å and 6 Zn at 3.06 Å", "Rh": "4 Ti at 2.65 Å, 4 Zn at 2.65 Å and 6 Pd at 3.06 Å", "Pd": "4 Ti at 2.65 Å, 4 Zn at 2.65 Å and 6 Rh at 3.06 Å", "Zn": "4 Rh at 2.65 Å, 4 Pd at 2.65 Å and 6 Ti at 3.06 Å"}, "lowest_mixture_of_other_formulas": [{"formula": "TiPd2Zn", "space_group": "I4/mmm", "share_of_atoms": 0.5, "formation_energy_eV_per_atom": -0.634, "structure_is_from": "Alexandria"}, {"formula": "TiRh2Zn", "space_group": "Fm-3m", "share_of_atoms": 0.5, "formation_energy_eV_per_atom": -0.856, "structure_is_from": "the Materials Project"}], "energy_above_that_mixture_meV_per_atom": 55}, "notes_on_the_results": {"notes": ["The formation energy is relative to ω-Ti (lower in r²SCAN than its usual form), fcc Rh, fcc Pd (ferromagnetic in r²SCAN, unlike the real metal; the moments lower that metal by about 10 meV per Pd atom) and hcp Zn.", "No lower state came from starting with parallel or opposed spins."]}, "run_times": {"relaxation_and_ground_state": ["The learned potential PET-MAD, first guess at the structure, which DFT may not use (4 atoms): 10 s on 4 vCPUs (AMD EPYC).", "r²SCAN single point, 12 runs: from 6 s (4 atoms, 8×8×8 k-mesh, light settings) to 23 s (8 atoms, 256 k-points, spin-polarised, light settings) on 4 vCPUs (Intel Xeon), summing to 2.5 min.", "r²SCAN relaxation, 2 runs (4 atoms, 4 steps): 11 s (9×9×9 k-mesh) and 24 s (15×15×15 k-mesh) on 4 vCPUs (Intel Xeon).", "r²SCAN single point with band energies (4 atoms, 9×9×9 k-mesh, bands at 132 k-points): 12 s on 4 vCPUs (Intel Xeon).", "Together these used 14 vCPU-minutes."]}}